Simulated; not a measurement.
{"formula": "BaTa6O16", "space_group": "Amm2", "property": "elastic stiffness", "method": {"name": "r²SCAN, from the stresses under small strains with the atoms relaxed, at 0 K", "program": "dft", "known_error": "In our tests of r²SCAN on semiconductors and insulators without moments, the bulk modulus was typically 6% from the measured one (167 crystals), and the shear modulus 4%, mostly too high (57)."}, "notes": ["The values leave out spin–orbit coupling.", "The remaining notes are on the crystal's structure and ground state.", "The gap in r²SCAN is typically 20 to 30% too narrow, by our tests."], "caution": "Some of these results are doubtful; see the notes after them.", "values": {"bulk_modulus_GPa": null, "shear_modulus_GPa": null, "young_modulus_GPa": null, "poisson_ratio": null, "elastically_stable": null, "elastic_constants_GPa": null, "density_g_per_cm3": 8.14}, "structure": {"cell": {"a": 3.882, "b": 10.283, "c": 15.124}, "sites": [["Ba", "2a", 0, 0, -0.0001], ["Ta", "2b", 0.5, 0, 0.1943], ["Ta", "2b", 0.5, 0, 0.4074], ["Ta", "4e", 0.5, 0.1852, 0.5848], ["Ta", "4e", 0.5, 0.1858, 0.8334], ["O", "2a", 0, 0, 0.1856], ["O", "2a", 0, 0, 0.4032], ["O", "2b", 0.5, 0, 0.5427], ["O", "2b", 0.5, 0, 0.8777], ["O", "4d", 0, 0.1763, 0.8515], ["O", "4d", 0, 0.1908, 0.5812], ["O", "4e", 0.5, 0.1225, 0.2944], ["O", "4e", 0.5, 0.1269, 0.0951], ["O", "4e", 0.5, 0.1504, 0.7112], ["O", "4e", 0.5, 0.1983, 0.4473]], "relaxed_in": "r²SCAN", "starting_structure": "a calculated one from the Materials Project"}, "ground_state": {"method": "r²SCAN", "program": "dft", "energy_above_hull_meV_per_atom": 7, "magnetic_order": "none"}, "notes_on_the_results": {"notes": ["Two cells with opposite strains lie on average 0.32 meV per atom lower than they would if their stress were linear in the strain, so the stresses give no reliable elastic constants. That happens where the structure is a shallow saddle at 0 K, so that a small strain of either sign tips its atoms off their places.", "A linear fit to the stresses all the same gives, in GPa, C₁₁ = 613, C₁₂ = 79.5, C₁₃ = 86.8, C₂₂ = 323, C₂₃ = 139, C₃₃ = 368, C₄₄ = 91.8, C₅₅ = 67.3, C₆₆ = 61.1 (atoms relaxed under strains of about 1%, x along a and y in the plane of a and b). Hill's mean of those gives a bulk modulus of 209 GPa and a shear modulus of 99.6 GPa. These numbers may be far off, and don't count as results."]}, "run_times": {"this_property": ["r²SCAN relaxation in a fixed cell for the elastic constants, 7 runs (23 atoms, 72 k-points): from 17 s (3 steps) to 56 s (8 steps) on 16 vCPUs (AMD EPYC), summing to 4.3 min."]}}